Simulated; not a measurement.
{"material": "amorphous Ga₀.₆Pr₀.₄O₀.₉₁N₀.₃₉ on GaN", "family": "amorphous insulators on GaN and silicon carbide", "design": {"channel": "GaN", "host": "Ga", "guest": "Pr", "share": 0.4, "nitrogen": 0.3}, "what": "one periodic stack of amorphous Ga₀.₆Pr₀.₄O₀.₉₁N₀.₃₉ and GaN(0001), with two interfaces", "formula": "Ga150Pr20H18N142O51", "method": "Quenched from the melt with the learned potential PET-MAD, and partly relaxed in r²SCAN (our DFT code) with the channel's inner planes held. The barriers use this stack's line-up, HSE06 edges for the channel, and dielectric-dependent PBE0 edges for the vibrating glass. The channel is two mirrored halves, whose backs are capped with hydrogen and face each other across a gap.", "check_against_measurements": {"summary": "Barriers for holes were compared with 18 photoemission values from three groups, mostly of simple oxides on GaN. A change of insulator within one group's values was 0.63 eV off, against 1.03 eV for predicting no change, but among the metal oxides alone it was hardly better than predicting no change. Barriers for electrons failed the same check (1.6 eV off, no better than no change), and oxynitrides, the interface's own dipole and the other properties are unchecked.", "properties": {"barrier for holes": {"bar": "missed, with an error in a change of 0.63 eV, where 0.5 was allowed and predicting no change gives 1.03", "least_change_taken_as_resolved": "0.65 eV"}}, "failed": {"barrier for electrons": "an error in a change of 1.63 eV, against a bar of 0.50 and 1.60 for predicting no change"}}, "known_limit": "Against 12 measured cases on GaN and SiC, ten of this method's conduction edges were within about 0.8 eV, as often high as low. MgO's was about 3 eV too low, and that of an oxide of Al and Ti 1.5 eV too high. So a change in the barrier for electrons between insulators was no better than predicting none. Where our DFT code holds a lanthanide's 4f shell in the core, it uses pslibrary's PAW files with an added f projector. That projector was set by agreement with VASP, so a repeat in VASP isn't wholly independent.", "caveats": ["The learned potential treated Pr as La. DFT has Pr with its 4f shell in the core, so the edges leave out any 4f levels.", "By our own rule, a cell is partly crystallised if its cations' strongest Bragg peak is over half a perfect crystal's. Glassy ones have 0.15 to 0.4 of it, and some lie between.", "The hybrid's gaps of these glasses can miss those of real films by about 2 eV either way. Silica's is 9.9 eV against a measured 8.9 (Afanas'ev and Stesmans, 2000), and MgO's barriers on GaN are 2.3 eV for holes and 0.1 for electrons, against a measured 1.2 and 2.8 (Supardan and colleagues, 2019)."], "against_photoemission": "This very pair wasn't compared. In the check's Ga₂O₃ on GaN, the insulator's conduction edge over the channel's valence edge is 0.38 eV below one group's measured value, and the barrier for holes is within 0.1 eV of one group's measured value. Nitrogen moves the valence edge, and this design may miss by another amount.", "quench_ps": 13.8, "partly_crystallised": false, "strongest_bragg_peak_of_the_cations": 0.244, "barriers_ev": {"electrons": 0.762, "holes": -0.105}, "r2scan_gap_at_one_k_point_ev": 1.609, "largest_force_left_ev_angstrom": 0.384, "structure_from_learned_potential": {"lattice_angstrom": [[9.567, 5.524, 0.0], [-9.567, 5.524, 0.0], [0.0, 0.0, 47.699]], "sites_fractional": [["Ga", 0.0052, 0.5054, 0.588], ["Ga", 0.1743, 0.8425, 0.5909], ["Ga", 0.0053, 0.0029, 0.5876], ["Ga", 0.1669, 0.3353, 0.5892], ["Ga", 0.3365, 0.6685, 0.5884], ["Ga", 0.3375, 0.1722, 0.5853], ["Ga", 0.5061, 0.503, 0.5903], ["Ga", 0.6736, 0.8358, 0.5874], ["Ga", 0.5041, 0.0014, 0.5843], ["Ga", 0.6693, 0.3345, 0.5901], ["Ga", 0.8411, 0.6729, 0.5858], ["Ga", 0.8351, 0.1707, 0.5873], ["N", 0.1728, 0.6737, 0.5757], ["N", 0.3364, 0.003, 0.574], ["N", 0.1683, 0.1714, 0.5742], ["N", 0.3366, 0.5016, 0.5765], ["N", 0.504, 0.831, 0.5745], ["N", 0.5071, 0.3397, 0.5749], ["N", 0.6699, 0.6688, 0.5748], ["N", 0.8375, 0.0031, 0.5747], ["N", 0.6703, 0.1716, 0.5741], ["N", 0.8359, 0.5006, 0.5754], ["N", 0.0092, 0.8396, 0.5741], ["N", 0.0033, 0.3377, 0.5749], ["Ga", 0.1676, 0.6683, 0.5342], ["Ga", 0.3323, 0.9994, 0.5333], ["Ga", 0.1663, 0.1674, 0.5334], ["Ga", 0.3339, 0.4999, 0.5345], ["Ga", 0.5003, 0.832, 0.5333], ["Ga", 0.5019, 0.335, 0.5339], ["Ga", 0.6664, 0.6665, 0.5338], ["Ga", 0.834, 0.0003, 0.5336], ["Ga", 0.6678, 0.1685, 0.5333], ["Ga", 0.8333, 0.4992, 0.534], ["Ga", 0.0021, 0.8346, 0.5335], ["Ga", 0.0009, 0.3341, 0.5338], ["N", 0.0, 0.5, 0.5204], ["N", 0.1667, 0.8333, 0.5204], ["N", 0.0, 0.0, 0.5204], ["N", 0.1667, 0.3333, 0.5204], ["N", 0.3333, 0.6667, 0.5204], ["N", 0.3333, 0.1667, 0.5204], ["N", 0.5, 0.5, 0.5204], ["N", 0.6667, 0.8333, 0.5204], ["N", 0.5, 0.0, 0.5204], ["N", 0.6667, 0.3333, 0.5204], ["N", 0.8333, 0.6667, 0.5204], ["N", 0.8333, 0.1667, 0.5204], ["Ga", 0.0, 0.5, 0.4793], ["Ga", 0.1667, 0.8333, 0.4793], ["Ga", 0.0, 0.0, 0.4793], ["Ga", 0.1667, 0.3333, 0.4793], ["Ga", 0.3333, 0.6667, 0.4793], ["Ga", 0.3333, 0.1667, 0.4793], ["Ga", 0.5, 0.5, 0.4793], ["Ga", 0.6667, 0.8333, 0.4793], ["Ga", 0.5, 0.0, 0.4793], ["Ga", 0.6667, 0.3333, 0.4793], ["Ga", 0.8333, 0.6667, 0.4793], ["Ga", 0.8333, 0.1667, 0.4793], ["N", 0.1667, 0.6667, 0.4659], ["N", 0.3333, 1.0, 0.4659], ["N", 0.1667, 0.1667, 0.4659], ["N", 0.3333, 0.5, 0.4659], ["N", 0.5, 0.8333, 0.4659], ["N", 0.5, 0.3333, 0.4659], ["N", 0.6667, 0.6667, 0.4659], ["N", 0.8333, 1.0, 0.4659], ["N", 0.6667, 0.1667, 0.4659], ["N", 0.8333, 0.5, 0.4659], ["N", 0.0, 0.8333, 0.4659], ["N", 1.0, 0.3333, 0.4659], ["Ga", 0.1667, 0.6667, 0.4249], ["Ga", 0.3333, 1.0, 0.4249], ["Ga", 0.1667, 0.1667, 0.4249], ["Ga", 0.3333, 0.5, 0.4249], ["Ga", 0.5, 0.8333, 0.4249], ["Ga", 0.5, 0.3333, 0.4249], ["Ga", 0.6667, 0.6667, 0.4249], ["Ga", 0.8333, 1.0, 0.4249], ["Ga", 0.6667, 0.1667, 0.4249], ["Ga", 0.8333, 0.5, 0.4249], ["Ga", 0.0, 0.8333, 0.4249], ["Ga", 1.0, 0.3333, 0.4249], ["N", 0.0, 0.5, 0.4115], ["N", 0.1667, 0.8333, 0.4115], ["N", 0.0, 0.0, 0.4115], ["N", 0.1667, 0.3333, 0.4115], ["N", 0.3333, 0.6667, 0.4115], ["N", 0.3333, 0.1667, 0.4115], ["N", 0.5, 0.5, 0.4115], ["N", 0.6667, 0.8333, 0.4115], ["N", 0.5, 0.0, 0.4115], ["N", 0.6667, 0.3333, 0.4115], ["N", 0.8333, 0.6667, 0.4115], ["N", 0.8333, 0.1667, 0.4115], ["Ga", 0.0, 0.5, 0.3704], ["Ga", 0.1667, 0.8333, 0.3704], ["Ga", 0.0, 0.0, 0.3704], ["Ga", 0.1667, 0.3333, 0.3704], ["Ga", 0.3333, 0.6667, 0.3704], ["Ga", 0.3333, 0.1667, 0.3704], ["Ga", 0.5, 0.5, 0.3704], ["Ga", 0.6667, 0.8333, 0.3704], ["Ga", 0.5, 0.0, 0.3704], ["Ga", 0.6667, 0.3333, 0.3704], ["Ga", 0.8333, 0.6667, 0.3704], ["Ga", 0.8333, 0.1667, 0.3704], ["N", 0.1667, 0.6667, 0.357], ["N", 0.3333, 1.0, 0.357], ["N", 0.1667, 0.1667, 0.357], ["N", 0.3333, 0.5, 0.357], ["N", 0.5, 0.8333, 0.357], ["N", 0.5, 0.3333, 0.357], ["N", 0.6667, 0.6667, 0.357], ["N", 0.8333, 1.0, 0.357], ["N", 0.6667, 0.1667, 0.357], ["N", 0.8333, 0.5, 0.357], ["N", 0.0, 0.8333, 0.357], ["N", 1.0, 0.3333, 0.357], ["H", 0.3333, 1.0, 0.3356], ["H", 0.1667, 0.1667, 0.3356], ["H", 0.3333, 0.5, 0.3356], ["H", 0.5, 0.8333, 0.3356], ["H", 0.6667, 0.6667, 0.3356], ["H", 0.6667, 0.1667, 0.3356], ["H", 0.8333, 0.5, 0.3356], ["H", 0.0, 0.8333, 0.3356], ["H", 1.0, 0.3333, 0.3356], ["Ga", 0.0002, 0.4994, 0.9995], ["Ga", 0.1641, 0.8313, 0.9987], ["Ga", 0.0012, 0.0044, 0.0006], ["Ga", 0.1676, 0.3334, 0.0005], ["Ga", 0.3336, 0.6643, 0.0008], ["Ga", 0.3332, 0.1625, 0.9991], ["Ga", 0.4969, 0.4923, 0.0], ["Ga", 0.6674, 0.83, 0.998], ["Ga", 0.499, 0.9924, 0.0006], ["Ga", 0.6661, 0.3243, 0.9965], ["Ga", 0.8305, 0.6598, 0.0099], ["Ga", 0.8351, 0.1649, 0.0026], ["N", 0.165, 0.6665, 0.0136], ["N", 0.3313, 0.9948, 0.0126], ["N", 0.1683, 0.1665, 0.0138], ["N", 0.3339, 0.4971, 0.0142], ["N", 0.5029, 0.8286, 0.0138], ["N", 0.5029, 0.3279, 0.0124], ["N", 0.6633, 0.6618, 0.0136], ["N", 0.8316, 0.9949, 0.0136], ["N", 0.665, 0.1625, 0.0137], ["N", 0.8298, 0.4918, 0.0133], ["N", 0.9977, 0.8325, 0.0132], ["N", 0.0017, 0.3344, 0.0141], ["Ga", 0.1667, 0.6668, 0.0543], ["Ga", 0.3334, 0.9996, 0.054], ["Ga", 0.1677, 0.1675, 0.0545], ["Ga", 0.3331, 0.4996, 0.0547], ["Ga", 0.5005, 0.8329, 0.0544], ["Ga", 0.5008, 0.3323, 0.0537], ["Ga", 0.6632, 0.6665, 0.0554], ["Ga", 0.8326, 0.9988, 0.0546], ["Ga", 0.666, 0.1663, 0.0544], ["Ga", 0.8327, 0.4952, 0.0553], ["Ga", 0.0028, 0.836, 0.0554], ["Ga", 0.001, 0.3338, 0.0548], ["N", 0.0, 0.5, 0.0679], ["N", 0.1667, 0.8333, 0.0679], ["N", 0.0, 0.0, 0.0679], ["N", 0.1667, 0.3333, 0.0679], ["N", 0.3333, 0.6667, 0.0679], ["N", 0.3333, 0.1667, 0.0679], ["N", 0.5, 0.5, 0.0679], ["N", 0.6667, 0.8333, 0.0679], ["N", 0.5, 0.0, 0.0679], ["N", 0.6667, 0.3333, 0.0679], ["N", 0.8333, 0.6667, 0.0679], ["N", 0.8333, 0.1667, 0.0679], ["Ga", 0.0, 0.5, 0.1089], ["Ga", 0.1667, 0.8333, 0.1089], ["Ga", 0.0, 0.0, 0.1089], ["Ga", 0.1667, 0.3333, 0.1089], ["Ga", 0.3333, 0.6667, 0.1089], ["Ga", 0.3333, 0.1667, 0.1089], ["Ga", 0.5, 0.5, 0.1089], ["Ga", 0.6667, 0.8333, 0.1089], ["Ga", 0.5, 0.0, 0.1089], ["Ga", 0.6667, 0.3333, 0.1089], ["Ga", 0.8333, 0.6667, 0.1089], ["Ga", 0.8333, 0.1667, 0.1089], ["N", 0.1667, 0.6667, 0.1223], ["N", 0.3333, 1.0, 0.1223], ["N", 0.1667, 0.1667, 0.1223], ["N", 0.3333, 0.5, 0.1223], ["N", 0.5, 0.8333, 0.1223], ["N", 0.5, 0.3333, 0.1223], ["N", 0.6667, 0.6667, 0.1223], ["N", 0.8333, 1.0, 0.1223], ["N", 0.6667, 0.1667, 0.1223], ["N", 0.8333, 0.5, 0.1223], ["N", 0.0, 0.8333, 0.1223], ["N", 1.0, 0.3333, 0.1223], ["Ga", 0.1667, 0.6667, 0.1633], ["Ga", 0.3333, 1.0, 0.1633], ["Ga", 0.1667, 0.1667, 0.1633], ["Ga", 0.3333, 0.5, 0.1633], ["Ga", 0.5, 0.8333, 0.1633], ["Ga", 0.5, 0.3333, 0.1633], ["Ga", 0.6667, 0.6667, 0.1633], ["Ga", 0.8333, 1.0, 0.1633], ["Ga", 0.6667, 0.1667, 0.1633], ["Ga", 0.8333, 0.5, 0.1633], ["Ga", 0.0, 0.8333, 0.1633], ["Ga", 1.0, 0.3333, 0.1633], ["N", 0.0, 0.5, 0.1768], ["N", 0.1667, 0.8333, 0.1768], ["N", 0.0, 0.0, 0.1768], ["N", 0.1667, 0.3333, 0.1768], ["N", 0.3333, 0.6667, 0.1768], ["N", 0.3333, 0.1667, 0.1768], ["N", 0.5, 0.5, 0.1768], ["N", 0.6667, 0.8333, 0.1768], ["N", 0.5, 0.0, 0.1768], ["N", 0.6667, 0.3333, 0.1768], ["N", 0.8333, 0.6667, 0.1768], ["N", 0.8333, 0.1667, 0.1768], ["Ga", 0.0, 0.5, 0.2178], ["Ga", 0.1667, 0.8333, 0.2178], ["Ga", 0.0, 0.0, 0.2178], ["Ga", 0.1667, 0.3333, 0.2178], ["Ga", 0.3333, 0.6667, 0.2178], ["Ga", 0.3333, 0.1667, 0.2178], ["Ga", 0.5, 0.5, 0.2178], ["Ga", 0.6667, 0.8333, 0.2178], ["Ga", 0.5, 0.0, 0.2178], ["Ga", 0.6667, 0.3333, 0.2178], ["Ga", 0.8333, 0.6667, 0.2178], ["Ga", 0.8333, 0.1667, 0.2178], ["N", 0.1667, 0.6667, 0.2312], ["N", 0.3333, 1.0, 0.2312], ["N", 0.1667, 0.1667, 0.2312], ["N", 0.3333, 0.5, 0.2312], ["N", 0.5, 0.8333, 0.2312], ["N", 0.5, 0.3333, 0.2312], ["N", 0.6667, 0.6667, 0.2312], ["N", 0.8333, 1.0, 0.2312], ["N", 0.6667, 0.1667, 0.2312], ["N", 0.8333, 0.5, 0.2312], ["N", 0.0, 0.8333, 0.2312], ["N", 1.0, 0.3333, 0.2312], ["H", 0.3333, 1.0, 0.2526], ["H", 0.1667, 0.1667, 0.2526], ["H", 0.3333, 0.5, 0.2526], ["H", 0.5, 0.8333, 0.2526], ["H", 0.6667, 0.6667, 0.2526], ["H", 0.6667, 0.1667, 0.2526], ["H", 0.8333, 0.5, 0.2526], ["H", 0.0, 0.8333, 0.2526], ["H", 1.0, 0.3333, 0.2526], ["O", 0.4104, 0.5662, 0.9115], ["Ga", 0.159, 0.3151, 0.8264], ["N", 0.9503, 0.8256, 0.8993], ["Ga", 0.0902, 0.7543, 0.7548], ["N", 0.3274, 0.6599, 0.9615], ["O", 0.1366, 0.6301, 0.6808], ["N", 0.0032, 0.0227, 0.7237], ["O", 0.8365, 0.1662, 0.6259], ["O", 0.3165, 0.1543, 0.9608], ["Pr", 0.4467, 0.3576, 0.7901], ["Ga", 0.5487, 0.6119, 0.7163], ["O", 0.5185, 0.9813, 0.9624], ["N", 0.9231, 0.3386, 0.9116], ["N", 0.239, 0.9263, 0.7415], ["O", 0.2447, 0.9304, 0.856], ["O", 0.0285, 0.5155, 0.6269], ["Pr", 0.5287, 0.1921, 0.8543], ["O", 0.5063, 0.9866, 0.6224], ["O", 0.6802, 0.8563, 0.6281], ["O", 0.8579, 0.6935, 0.6238], ["Pr", 0.1387, 0.5562, 0.794], ["Ga", 0.9731, 0.5811, 0.7102], ["Pr", 0.4934, 0.318, 0.9263], ["O", 0.6842, 0.8091, 0.9597], ["Ga", 0.335, 0.5012, 0.9473], ["O", 0.1762, 0.6481, 0.8379], ["Pr", 0.0874, 0.5381, 0.8791], ["Ga", 0.8069, 0.5098, 0.8195], ["Ga", 0.0018, 0.3291, 0.9468], ["Ga", 0.8369, 0.4288, 0.9346], ["Pr", 0.7233, 0.5333, 0.6559], ["N", 0.0084, 0.899, 0.8352], ["Ga", 0.1972, 0.0408, 0.8321], ["Pr", 0.398, 0.971, 0.7822], ["Ga", 0.8488, 0.0175, 0.6407], ["O", 0.6852, 0.0395, 0.9164], ["Ga", 0.6736, 0.1351, 0.9473], ["N", 0.8071, 0.6619, 0.7979], ["O", 0.5457, 0.1443, 0.6978], ["N", 0.5719, 0.5321, 0.7506], ["O", 0.1139, 0.7665, 0.7944], ["O", 0.3325, 0.1775, 0.6236], ["Pr", 0.4725, 0.1251, 0.6515], ["Ga", 0.1536, 0.0336, 0.7458], ["O", 0.5631, 0.2454, 0.7613], ["O", 0.8595, 0.422, 0.7925], ["O", 0.6643, 0.3244, 0.6295], ["Pr", 0.4687, 0.2792, 0.7197], ["Ga", 0.1685, 0.6669, 0.9481], ["N", 0.2484, 0.2191, 0.6777], ["O", 0.2271, 0.2131, 0.8455], ["O", 0.2791, 0.2266, 0.7491], ["N", 0.7416, 0.8711, 0.8045], ["N", 0.6746, 0.3041, 0.9562], ["Ga", 0.8348, 0.6437, 0.8816], ["Ga", 0.0065, 0.8409, 0.643], ["O", 0.0125, 0.0066, 0.9615], ["Ga", 0.0847, 0.7607, 0.8364], ["O", 0.4565, 0.1142, 0.9028], ["O", 0.5218, 0.9033, 0.6763], ["O", 0.1648, 0.3249, 0.6287], ["Ga", 0.9201, 0.916, 0.8692], ["Ga", 0.718, 0.2526, 0.778], ["Pr", 0.8757, 0.78, 0.9442], ["O", 0.3433, 0.6828, 0.6305], ["Pr", 0.3417, 0.8201, 0.7092], ["Ga", 0.1914, 0.5034, 0.7192], ["O", 0.9158, 0.7722, 0.6773], ["Ga", 0.7598, 0.6094, 0.7599], ["N", 0.166, 0.3316, 0.9592], ["Ga", 0.178, 0.1648, 0.6411], ["Ga", 0.5156, 0.8463, 0.6407], ["O", 0.8875, 0.0949, 0.6763], ["Ga", 0.0778, 0.1666, 0.6965], ["Pr", 0.5475, 0.7471, 0.7712], ["O", 0.7867, 0.5485, 0.9172], ["O", 0.1292, 0.807, 0.96], ["Pr", 0.0393, 0.2181, 0.7606], ["N", 0.1759, 0.8473, 0.6321], ["N", 0.9178, 0.59, 0.8533], ["O", 0.9936, 0.2651, 0.8099], ["O", 0.5233, 0.9155, 0.7427], ["N", 0.0068, 0.0049, 0.6288], ["N", 0.9134, 0.6936, 0.7348], ["N", 0.9296, 0.092, 0.8727], ["Ga", 0.8889, 0.8349, 0.712], ["O", 0.5455, 0.4879, 0.6888], ["O", 0.8405, 0.4474, 0.6881], ["Pr", 0.3544, 0.4734, 0.6614], ["O", 0.4998, 0.5768, 0.818], ["O", 0.7167, 0.7093, 0.8627], ["O", 0.2474, 0.3975, 0.7934], ["O", 0.1789, 0.3952, 0.8628], ["O", 0.3516, 0.1201, 0.8101], ["O", 0.6171, 0.1137, 0.8058], ["Pr", 0.4494, 0.5087, 0.8665], ["Ga", 0.918, 0.8725, 0.7997], ["N", 0.0004, 0.5004, 0.9592], ["N", 0.1046, 0.5947, 0.7389], ["Pr", 0.2348, 0.9528, 0.907], ["O", 0.358, 0.7404, 0.7856], ["O", 0.7031, 0.7965, 0.7177], ["N", 0.0617, 0.3231, 0.7096], ["O", 0.5355, 0.3826, 0.8797], ["O", 0.5198, 0.5143, 0.6289], ["O", 0.2179, 0.7203, 0.9109], ["Pr", 0.9457, 0.3416, 0.6615], ["Ga", 0.6859, 0.6978, 0.823], ["O", 0.4819, 0.4821, 0.9617], ["Pr", 0.7901, 0.0861, 0.8263], ["Ga", 0.8221, 0.1632, 0.8923], ["Ga", 0.167, 0.6815, 0.6429], ["O", 0.8066, 0.175, 0.7572], ["O", 0.7246, 0.1809, 0.8628], ["Pr", 0.5154, 0.8118, 0.9296], ["Pr", 0.7036, 0.0528, 0.7139], ["Ga", 0.124, 0.2093, 0.8805], ["N", 0.2216, 0.1838, 0.9085], ["Ga", 0.1644, 0.1654, 0.9457], ["N", 0.3799, 0.6148, 0.711], ["O", 0.8473, 0.1741, 0.964], ["O", 0.6186, 0.3861, 0.8238], ["O", 0.0562, 0.0218, 0.7805]]}, "structure_after_r2scan": {"lattice_angstrom": [[9.567, 5.524, 0.0], [-9.567, 5.524, 0.0], [0.0, 0.0, 47.699]], "sites_fractional": [["Ga", 0.003, 0.504, 0.5877], ["Ga", 0.1721, 0.8397, 0.5918], ["Ga", 0.0032, 0.0012, 0.5887], ["Ga", 0.1659, 0.3357, 0.5896], ["Ga", 0.337, 0.6684, 0.5877], ["Ga", 0.3344, 0.1709, 0.586], ["Ga", 0.5043, 0.502, 0.5911], ["Ga", 0.6715, 0.8353, 0.588], ["Ga", 0.5036, 0.0015, 0.5841], ["Ga", 0.6662, 0.3322, 0.5905], ["Ga", 0.8387, 0.6706, 0.5867], ["Ga", 0.8351, 0.1705, 0.5874], ["N", 0.172, 0.673, 0.5755], ["N", 0.3342, 0.0018, 0.5744], ["N", 0.1655, 0.1702, 0.5746], ["N", 0.3358, 0.5006, 0.5762], ["N", 0.504, 0.8317, 0.5741], ["N", 0.5042, 0.338, 0.5751], ["N", 0.6685, 0.6684, 0.5752], ["N", 0.8362, 0.0018, 0.5749], ["N", 0.6702, 0.1715, 0.574], ["N", 0.8332, 0.4989, 0.5754], ["N", 0.0075, 0.838, 0.5747], ["N", 0.0029, 0.3373, 0.5747], ["Ga", 0.1675, 0.6684, 0.5343], ["Ga", 0.3318, 0.9993, 0.5337], ["Ga", 0.1658, 0.1673, 0.5339], ["Ga", 0.3338, 0.4995, 0.5347], ["Ga", 0.5006, 0.8323, 0.5333], ["Ga", 0.5016, 0.3349, 0.5343], ["Ga", 0.6662, 0.6664, 0.5342], ["Ga", 0.8339, 0.0001, 0.534], ["Ga", 0.668, 0.1688, 0.5335], ["Ga", 0.8327, 0.499, 0.5342], ["Ga", 0.002, 0.8346, 0.5341], ["Ga", 0.001, 0.3341, 0.5339], ["N", 0.0, 0.5, 0.5204], ["N", 0.1667, 0.8333, 0.5204], ["N", 0.0, 0.0, 0.5204], ["N", 0.1667, 0.3333, 0.5204], ["N", 0.3333, 0.6667, 0.5204], ["N", 0.3333, 0.1667, 0.5204], ["N", 0.5, 0.5, 0.5204], ["N", 0.6667, 0.8333, 0.5204], ["N", 0.5, 0.0, 0.5204], ["N", 0.6667, 0.3333, 0.5204], ["N", 0.8333, 0.6667, 0.5204], ["N", 0.8333, 0.1667, 0.5204], ["Ga", 0.0, 0.5, 0.4793], ["Ga", 0.1667, 0.8333, 0.4793], ["Ga", 0.0, 0.0, 0.4793], ["Ga", 0.1667, 0.3333, 0.4793], ["Ga", 0.3333, 0.6667, 0.4793], ["Ga", 0.3333, 0.1667, 0.4793], ["Ga", 0.5, 0.5, 0.4793], ["Ga", 0.6667, 0.8333, 0.4793], ["Ga", 0.5, 0.0, 0.4793], ["Ga", 0.6667, 0.3333, 0.4793], ["Ga", 0.8333, 0.6667, 0.4793], ["Ga", 0.8333, 0.1667, 0.4793], ["N", 0.1667, 0.6667, 0.4659], ["N", 0.3333, 1.0, 0.4659], ["N", 0.1667, 0.1667, 0.4659], ["N", 0.3333, 0.5, 0.4659], ["N", 0.5, 0.8333, 0.4659], ["N", 0.5, 0.3333, 0.4659], ["N", 0.6667, 0.6667, 0.4659], ["N", 0.8333, 1.0, 0.4659], ["N", 0.6667, 0.1667, 0.4659], ["N", 0.8333, 0.5, 0.4659], ["N", 0.0, 0.8333, 0.4659], ["N", 1.0, 0.3333, 0.4659], ["Ga", 0.1667, 0.6667, 0.4249], ["Ga", 0.3333, 1.0, 0.4249], ["Ga", 0.1667, 0.1667, 0.4249], ["Ga", 0.3333, 0.5, 0.4249], ["Ga", 0.5, 0.8333, 0.4249], ["Ga", 0.5, 0.3333, 0.4249], ["Ga", 0.6667, 0.6667, 0.4249], ["Ga", 0.8333, 1.0, 0.4249], ["Ga", 0.6667, 0.1667, 0.4249], ["Ga", 0.8333, 0.5, 0.4249], ["Ga", 0.0, 0.8333, 0.4249], ["Ga", 1.0, 0.3333, 0.4249], ["N", 0.0, 0.5, 0.4115], ["N", 0.1667, 0.8333, 0.4115], ["N", 0.0, 0.0, 0.4115], ["N", 0.1667, 0.3333, 0.4115], ["N", 0.3333, 0.6667, 0.4115], ["N", 0.3333, 0.1667, 0.4115], ["N", 0.5, 0.5, 0.4115], ["N", 0.6667, 0.8333, 0.4115], ["N", 0.5, 0.0, 0.4115], ["N", 0.6667, 0.3333, 0.4115], ["N", 0.8333, 0.6667, 0.4115], ["N", 0.8333, 0.1667, 0.4115], ["Ga", 0.0, 0.5, 0.3704], ["Ga", 0.1667, 0.8333, 0.3704], ["Ga", 0.0, 0.0, 0.3704], ["Ga", 0.1667, 0.3333, 0.3704], ["Ga", 0.3333, 0.6667, 0.3704], ["Ga", 0.3333, 0.1667, 0.3704], ["Ga", 0.5, 0.5, 0.3704], ["Ga", 0.6667, 0.8333, 0.3704], ["Ga", 0.5, 0.0, 0.3704], ["Ga", 0.6667, 0.3333, 0.3704], ["Ga", 0.8333, 0.6667, 0.3704], ["Ga", 0.8333, 0.1667, 0.3704], ["N", 0.1667, 0.6667, 0.357], ["N", 0.3333, 1.0, 0.357], ["N", 0.1667, 0.1667, 0.357], ["N", 0.3333, 0.5, 0.357], ["N", 0.5, 0.8333, 0.357], ["N", 0.5, 0.3333, 0.357], ["N", 0.6667, 0.6667, 0.357], ["N", 0.8333, 1.0, 0.357], ["N", 0.6667, 0.1667, 0.357], ["N", 0.8333, 0.5, 0.357], ["N", 0.0, 0.8333, 0.357], ["N", 1.0, 0.3333, 0.357], ["H", 0.3333, 1.0, 0.3356], ["H", 0.1667, 0.1667, 0.3356], ["H", 0.3333, 0.5, 0.3356], ["H", 0.5, 0.8333, 0.3356], ["H", 0.6667, 0.6667, 0.3356], ["H", 0.6667, 0.1667, 0.3356], ["H", 0.8333, 0.5, 0.3356], ["H", 0.0, 0.8333, 0.3356], ["H", 1.0, 0.3333, 0.3356], ["Ga", 0.9981, 0.5004, 0.9989], ["Ga", 0.1627, 0.8324, 0.9986], ["Ga", 0.0002, 0.0061, 0.9999], ["Ga", 0.1638, 0.3343, 0.9996], ["Ga", 0.3313, 0.666, 0.9999], ["Ga", 0.3315, 0.1642, 0.9984], ["Ga", 0.4934, 0.4933, 0.9999], ["Ga", 0.6691, 0.8301, 0.9987], ["Ga", 0.4979, 0.9933, 0.9998], ["Ga", 0.6634, 0.3243, 0.9964], ["Ga", 0.8291, 0.6617, 0.0095], ["Ga", 0.8295, 0.1647, 0.0005], ["N", 0.1632, 0.6675, 0.0135], ["N", 0.3303, 0.9965, 0.0123], ["N", 0.1671, 0.1685, 0.0134], ["N", 0.3301, 0.4982, 0.014], ["N", 0.5024, 0.8293, 0.0134], ["N", 0.5004, 0.3292, 0.0124], ["N", 0.6609, 0.6609, 0.0142], ["N", 0.8316, 0.9982, 0.0133], ["N", 0.6621, 0.1625, 0.0136], ["N", 0.8284, 0.4933, 0.0132], ["N", 0.9968, 0.8344, 0.0133], ["N", 0.9975, 0.3337, 0.0135], ["Ga", 0.1665, 0.6668, 0.054], ["Ga", 0.3335, 0.0, 0.0536], ["Ga", 0.1676, 0.168, 0.0541], ["Ga", 0.3323, 0.4997, 0.0543], ["Ga", 0.5003, 0.8329, 0.054], ["Ga", 0.5004, 0.3323, 0.0534], ["Ga", 0.6629, 0.6661, 0.0554], ["Ga", 0.8329, 0.9999, 0.0541], ["Ga", 0.6658, 0.1661, 0.054], ["Ga", 0.8325, 0.4955, 0.0549], ["Ga", 0.0026, 0.8363, 0.0551], ["Ga", 0.0003, 0.3334, 0.0541], ["N", 0.0, 0.5, 0.0679], ["N", 0.1667, 0.8333, 0.0679], ["N", 0.0, 0.0, 0.0679], ["N", 0.1667, 0.3333, 0.0679], ["N", 0.3333, 0.6667, 0.0679], ["N", 0.3333, 0.1667, 0.0679], ["N", 0.5, 0.5, 0.0679], ["N", 0.6667, 0.8333, 0.0679], ["N", 0.5, 0.0, 0.0679], ["N", 0.6667, 0.3333, 0.0679], ["N", 0.8333, 0.6667, 0.0679], ["N", 0.8333, 0.1667, 0.0679], ["Ga", 0.0, 0.5, 0.1089], ["Ga", 0.1667, 0.8333, 0.1089], ["Ga", 0.0, 0.0, 0.1089], ["Ga", 0.1667, 0.3333, 0.1089], ["Ga", 0.3333, 0.6667, 0.1089], ["Ga", 0.3333, 0.1667, 0.1089], ["Ga", 0.5, 0.5, 0.1089], ["Ga", 0.6667, 0.8333, 0.1089], ["Ga", 0.5, 0.0, 0.1089], ["Ga", 0.6667, 0.3333, 0.1089], ["Ga", 0.8333, 0.6667, 0.1089], ["Ga", 0.8333, 0.1667, 0.1089], ["N", 0.1667, 0.6667, 0.1223], ["N", 0.3333, 1.0, 0.1223], ["N", 0.1667, 0.1667, 0.1223], ["N", 0.3333, 0.5, 0.1223], ["N", 0.5, 0.8333, 0.1223], ["N", 0.5, 0.3333, 0.1223], ["N", 0.6667, 0.6667, 0.1223], ["N", 0.8333, 1.0, 0.1223], ["N", 0.6667, 0.1667, 0.1223], ["N", 0.8333, 0.5, 0.1223], ["N", 0.0, 0.8333, 0.1223], ["N", 1.0, 0.3333, 0.1223], ["Ga", 0.1667, 0.6667, 0.1633], ["Ga", 0.3333, 1.0, 0.1633], ["Ga", 0.1667, 0.1667, 0.1633], ["Ga", 0.3333, 0.5, 0.1633], ["Ga", 0.5, 0.8333, 0.1633], ["Ga", 0.5, 0.3333, 0.1633], ["Ga", 0.6667, 0.6667, 0.1633], ["Ga", 0.8333, 1.0, 0.1633], ["Ga", 0.6667, 0.1667, 0.1633], ["Ga", 0.8333, 0.5, 0.1633], ["Ga", 0.0, 0.8333, 0.1633], ["Ga", 1.0, 0.3333, 0.1633], ["N", 0.0, 0.5, 0.1768], ["N", 0.1667, 0.8333, 0.1768], ["N", 0.0, 0.0, 0.1768], ["N", 0.1667, 0.3333, 0.1768], ["N", 0.3333, 0.6667, 0.1768], ["N", 0.3333, 0.1667, 0.1768], ["N", 0.5, 0.5, 0.1768], ["N", 0.6667, 0.8333, 0.1768], ["N", 0.5, 0.0, 0.1768], ["N", 0.6667, 0.3333, 0.1768], ["N", 0.8333, 0.6667, 0.1768], ["N", 0.8333, 0.1667, 0.1768], ["Ga", 0.0, 0.5, 0.2178], ["Ga", 0.1667, 0.8333, 0.2178], ["Ga", 0.0, 0.0, 0.2178], ["Ga", 0.1667, 0.3333, 0.2178], ["Ga", 0.3333, 0.6667, 0.2178], ["Ga", 0.3333, 0.1667, 0.2178], ["Ga", 0.5, 0.5, 0.2178], ["Ga", 0.6667, 0.8333, 0.2178], ["Ga", 0.5, 0.0, 0.2178], ["Ga", 0.6667, 0.3333, 0.2178], ["Ga", 0.8333, 0.6667, 0.2178], ["Ga", 0.8333, 0.1667, 0.2178], ["N", 0.1667, 0.6667, 0.2312], ["N", 0.3333, 1.0, 0.2312], ["N", 0.1667, 0.1667, 0.2312], ["N", 0.3333, 0.5, 0.2312], ["N", 0.5, 0.8333, 0.2312], ["N", 0.5, 0.3333, 0.2312], ["N", 0.6667, 0.6667, 0.2312], ["N", 0.8333, 1.0, 0.2312], ["N", 0.6667, 0.1667, 0.2312], ["N", 0.8333, 0.5, 0.2312], ["N", 0.0, 0.8333, 0.2312], ["N", 1.0, 0.3333, 0.2312], ["H", 0.3333, 1.0, 0.2526], ["H", 0.1667, 0.1667, 0.2526], ["H", 0.3333, 0.5, 0.2526], ["H", 0.5, 0.8333, 0.2526], ["H", 0.6667, 0.6667, 0.2526], ["H", 0.6667, 0.1667, 0.2526], ["H", 0.8333, 0.5, 0.2526], ["H", 0.0, 0.8333, 0.2526], ["H", 1.0, 0.3333, 0.2526], ["O", 0.4109, 0.5733, 0.9115], ["Ga", 0.1392, 0.3212, 0.8263], ["N", 0.9446, 0.8222, 0.8988], ["Ga", 0.0785, 0.7572, 0.753], ["N", 0.3227, 0.6629, 0.9606], ["O", 0.1676, 0.5877, 0.6764], ["N", 0.9882, 0.0133, 0.7237], ["O", 0.843, 0.1694, 0.6257], ["O", 0.3155, 0.1609, 0.9601], ["Pr", 0.4198, 0.3492, 0.7905], ["Ga", 0.5415, 0.5974, 0.7191], ["O", 0.5092, 0.9771, 0.9617], ["N", 0.9133, 0.3404, 0.9107], ["N", 0.2284, 0.9272, 0.7395], ["O", 0.2851, 0.0004, 0.8634], ["O", 0.0242, 0.5145, 0.6261], ["Pr", 0.5176, 0.1916, 0.8566], ["O", 0.5091, 0.9904, 0.6219], ["O", 0.6754, 0.8581, 0.6285], ["O", 0.8519, 0.686, 0.6245], ["Pr", 0.1476, 0.5714, 0.7922], ["Ga", 0.9335, 0.5519, 0.7171], ["Pr", 0.4976, 0.337, 0.9269], ["O", 0.6937, 0.8047, 0.9611], ["Ga", 0.3259, 0.5029, 0.9465], ["O", 0.1521, 0.659, 0.8359], ["Pr", 0.071, 0.5439, 0.878], ["Ga", 0.7739, 0.4984, 0.8202], ["Ga", 0.9896, 0.3267, 0.946], ["Ga", 0.8298, 0.429, 0.9348], ["Pr", 0.7141, 0.5227, 0.6566], ["N", 0.0101, 0.8976, 0.8363], ["Ga", 0.1975, 0.0441, 0.8353], ["Pr", 0.3892, 0.9788, 0.7806], ["Ga", 0.8446, 0.0166, 0.6416], ["O", 0.6802, 0.0342, 0.9157], ["Ga", 0.6406, 0.1346, 0.9424], ["N", 0.8016, 0.6699, 0.8016], ["O", 0.5544, 0.1737, 0.6957], ["N", 0.5641, 0.5152, 0.7528], ["O", 0.0997, 0.7656, 0.7918], ["O", 0.3225, 0.172, 0.6241], ["Pr", 0.4598, 0.1157, 0.6517], ["Ga", 0.1386, 0.0312, 0.7463], ["O", 0.5305, 0.2219, 0.7599], ["O", 0.8169, 0.4424, 0.7848], ["O", 0.6521, 0.3186, 0.6295], ["Pr", 0.4467, 0.2783, 0.7198], ["Ga", 0.1642, 0.6692, 0.9469], ["N", 0.2379, 0.2236, 0.6789], ["O", 0.2132, 0.2206, 0.8438], ["O", 0.2573, 0.2248, 0.7491], ["N", 0.7335, 0.8783, 0.8058], ["N", 0.6678, 0.3094, 0.9565], ["Ga", 0.8154, 0.6384, 0.8821], ["Ga", 0.9994, 0.8329, 0.6442], ["O", 0.0136, 0.0103, 0.9611], ["Ga", 0.0311, 0.7339, 0.8307], ["O", 0.4858, 0.1301, 0.9104], ["O", 0.4977, 0.9088, 0.6757], ["O", 0.1636, 0.3279, 0.6292], ["Ga", 0.911, 0.9138, 0.8695], ["Ga", 0.6951, 0.2528, 0.7765], ["Pr", 0.888, 0.7804, 0.944], ["O", 0.3482, 0.684, 0.6285], ["Pr", 0.3368, 0.8065, 0.7119], ["Ga", 0.178, 0.4969, 0.7166], ["O", 0.902, 0.7632, 0.6781], ["Ga", 0.7508, 0.5851, 0.765], ["N", 0.1576, 0.3334, 0.9584], ["Ga", 0.1725, 0.1661, 0.6423], ["Ga", 0.5111, 0.8489, 0.6411], ["O", 0.87, 0.0923, 0.6771], ["Ga", 0.0621, 0.16, 0.6975], ["Pr", 0.559, 0.7656, 0.7686], ["O", 0.7715, 0.5452, 0.918], ["O", 0.1265, 0.8099, 0.9601], ["Pr", 0.0251, 0.2188, 0.7609], ["N", 0.1704, 0.8377, 0.6332], ["N", 0.887, 0.5733, 0.8533], ["O", 0.9768, 0.2864, 0.8091], ["O", 0.5248, 0.927, 0.7409], ["N", 0.0024, 0.0011, 0.63], ["N", 0.8926, 0.6809, 0.7367], ["N", 0.9248, 0.0934, 0.8715], ["Ga", 0.8725, 0.8232, 0.7133], ["O", 0.5401, 0.4846, 0.6893], ["O", 0.8431, 0.4446, 0.6878], ["Pr", 0.3502, 0.4801, 0.6627], ["O", 0.4857, 0.5743, 0.8193], ["O", 0.7088, 0.718, 0.8636], ["O", 0.2276, 0.3968, 0.7925], ["O", 0.1676, 0.4031, 0.8627], ["O", 0.3348, 0.1136, 0.8093], ["O", 0.609, 0.1174, 0.8048], ["Pr", 0.4299, 0.502, 0.8664], ["Ga", 0.9091, 0.8798, 0.8015], ["N", 0.996, 0.503, 0.9588], ["N", 0.098, 0.5955, 0.7373], ["Pr", 0.2516, 0.9715, 0.9104], ["O", 0.3596, 0.7492, 0.7827], ["O", 0.6882, 0.7829, 0.7201], ["N", 0.0415, 0.3135, 0.7105], ["O", 0.53, 0.3852, 0.8798], ["O", 0.5167, 0.5135, 0.6296], ["O", 0.1968, 0.722, 0.9096], ["Pr", 0.9574, 0.3459, 0.6616], ["Ga", 0.6702, 0.7019, 0.8239], ["O", 0.4732, 0.4862, 0.9619], ["Pr", 0.7815, 0.0949, 0.8259], ["Ga", 0.8159, 0.1619, 0.8919], ["Ga", 0.1718, 0.6732, 0.6426], ["O", 0.797, 0.1901, 0.7557], ["O", 0.7099, 0.1711, 0.8632], ["Pr", 0.5321, 0.8101, 0.932], ["Pr", 0.697, 0.0861, 0.7125], ["Ga", 0.1185, 0.2108, 0.8799], ["N", 0.2217, 0.1907, 0.9079], ["Ga", 0.1622, 0.171, 0.945], ["N", 0.3734, 0.6017, 0.7142], ["O", 0.8311, 0.1756, 0.9623], ["O", 0.591, 0.3727, 0.8227], ["O", 0.0392, 0.0248, 0.7806]]}, "definitions": "The barrier for holes is the channel's valence edge less the insulator's, and that for electrons is the insulator's conduction edge less the channel's. By our own rule, the glass's valence edge passes over one filled level for every 20 anions, which in oxides usually puts it 0.2 to 0.7 eV under the highest, and with nitrogen can put it further. Its conduction edge passes over up to as many empty levels that are spread over fewer than ten atoms.", "run_times": ["r²SCAN and HSE06 on the channel's crystal in our DFT code (4 atoms): 11 s on 16 vCPUs (Intel Xeon).", "melt, quench and vibrations of the glass with PET-MAD, 6 runs (115 atoms): 2,279 to 2,431 s each on 4 vCPUs (AMD EPYC).", "r²SCAN relaxation of the glass in our DFT code, 6 runs (115 atoms): 299 to 989 s each on 16 vCPUs (AMD EPYC, Intel Xeon).", "levels of the glass in our DFT code, once with HSE06 and twice with dielectric-dependent PBE0, 6 runs (115 atoms): 320 to 1,504 s each on 16 vCPUs (AMD EPYC, Intel Xeon).", "melt and quench of the insulator on the channel with PET-MAD, 10 runs (291 atoms): 969 to 2,216 s each on 16 vCPUs (AMD EPYC).", "r²SCAN relaxation of the stack in our DFT code, 10 runs (381 atoms): 494 to 2,334 s each on 16 vCPUs (AMD EPYC, Intel Xeon)."]}